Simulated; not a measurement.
{"formula": "LaMgAuSi2", "space_group": "I-4m2", "property": "electric field gradients and quadrupole couplings", "method": {"name": "r²SCAN", "program": "dft", "known_error": "These runs use's own PAW data, which differ from the ground state's."}, "notes": ["The gradients are for atoms at rest. Vzz is the tensor's principal value of largest size. A coupling is the size of eQVzz/h, for the isotope's tabulated quadrupole moment Q (Stone, IAEA, INDC(NDS)-0833, 2021).", "Spin–orbit coupling is left out, which can move the gradients at and beside Au. In our tests it moved some heavy elements' by next to nothing, and Bi's in Bi₂Se₃ by over half."], "caution": "Some of these results are doubtful; see the notes after them.", "values": {"sites": {"La": {"Vzz_1e21_V_per_m2": 4.43, "asymmetry": 0.0, "isotope": "139La", "quadrupole_coupling_size_MHz": 22.1, "highest_NQR_line_MHz": 4.73}, "Mg": {"Vzz_1e21_V_per_m2": -0.94, "asymmetry": 0.0, "isotope": "25Mg", "quadrupole_coupling_size_MHz": 4.53, "highest_NQR_line_MHz": 1.36}, "Au": {"Vzz_1e21_V_per_m2": -3.17, "asymmetry": 0.0, "Vzz_axis": "along c", "isotope": "197Au", "quadrupole_coupling_size_MHz": 42.0, "highest_NQR_line_MHz": 21.0}, "Si": {"Vzz_1e21_V_per_m2": -3.7, "asymmetry": 0.44}}}, "structure": {"cell": {"a": 4.304, "c": 10.774}, "sites": [["La", "2a", 0, 0, 0], ["Mg", "2c", 0, 0.5, 0.25], ["Au", "2d", 0, 0.5, 0.75], ["Si", "4e", 0, 0, 0.3908]], "relaxed_in": "r²SCAN", "starting_structure": "a calculated one from the Open Quantum Materials Database"}, "ground_state": {"method": "r²SCAN", "program": "dft", "energy_above_hull_meV_per_atom": 35, "magnetic_order": "none"}, "notes_on_the_results": {"notes": ["By Löwdin's projections in the DFT code, Au's d orbitals hold 9.59 electrons, and dxy + dx²−y² − (dxz + dyz)/2 − dz² is +0.03, with z along the axis of Vzz. These counts move charge from anions to cations, so they compare only between sites with like neighbours, and to about 0.03 electron. A positive imbalance makes Vzz more positive, but uneven p orbitals, which aren't counted, often outweigh it.", "The gradient at Au is less sure than the known error says. Those of linear gold(I) were 11 to 38% too small, and those of square-planar gold(III) up to 1.9 mm/s off, most of all where the measured one is near zero.", "At La, Mg and Si, a coarser mesh of k-points may change the gradient by up to a quarter, or by 0.04 × 10²¹ V/m² where it is small."]}, "run_times": {"this_property": ["r²SCAN single point with electric field gradients (5 atoms, 4,000 k-points): 31 s on 4 vCPUs (Intel Xeon).", "r²SCAN single point with electric field gradients on a coarser k-mesh as a check (5 atoms, 1,944 k-points): 12 s on 4 vCPUs (AMD EPYC).", "r²SCAN single point (5 atoms, 864 k-points): 20 s on 4 vCPUs (Intel Xeon).", "Together these used 4.2 vCPU-minutes."]}}